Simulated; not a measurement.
{"fragment": "Ti(CH3NCH2)(N(CH3)2)Cl2", "formula": "TiC4H11N2Cl2", "face": "Al₃Ti(110)", "about": "Part of a network of reactions for the thermal atomic layer deposition of Al3Ti on itself. The slab was cut from the crystal at rev-vdW-DF2's lattice (a = 3.833, c = 8.610 Å), and is 8.1 Å thick, with its lowest 57% of atoms held and Al outermost. In rev-vdW-DF2 it had the lowest surface energy of 23 endings of 9 low-index faces that aren't polar, each in its smallest cell, at chemical potentials midway between those of the film's equilibria with its two neighbouring solids. In rev-vdW-DF2's tests of this slab with Cl, CO and an adatom, a finer k-mesh than the energies' moved an energy of adsorption by up to 0.03 eV (1.9%), a wider cell (where the site was the same) by 0.007 eV (0.5%), and more held layers by 0.07 eV (4.5%), where the percentages are of those energies' mean size.", "method": "Plane-wave PAW DFT. rev-vdW-DF2 made the structures and vibrations, from starts that learned potentials proposed, and r²SCAN+rVV10, optB88-vdW and RPBE are single points on those structures. optB88-vdW is close kin to rev-vdW-DF2, so their agreement shows little, and RPBE has no dispersion, so it binds large fragments too weakly. A star marks what is adsorbed. Each fragment is alone in its cell on a clean face, where a film that grows is crowded and rough. Energies are electronic, with no zero-point energy unless they say so. The slab is Al66Ti18, with its lowest 48 atoms held, in a cell of 1.40 nm² by 27.5 Å, with a dipole correction. Its k-mesh is 2×2 shifted for structures and 3×3 shifted for energies, which are extrapolated from a Gaussian smearing of 0.2 eV. Each energy had a search for lower electronic states. rev-vdW-DF2's also tested for a magnet, and the other methods have spin only where it found one. Free molecules and solids were relaxed in rev-vdW-DF2 too, in cells and meshes of their own, and each method has one cutoff for them and the slab. Atoms count as bonded within 1.22 times the sum of their covalent radii plus 0.1 Å, and hollows of different stacking aren't told apart. Wavenumbers are with the slab held still, so by the reduced mass the stretch of a bond to one of its atoms is too low, by up to about half where that atom is much the lighter.", "search": "The learned potential PET-MAD relaxed 112 starts, which were made by docking it at random sites. It then tried 96 changes to the lowest. Another learned potential relaxed 144 more starts. DFT relaxed 5 of the proposed structures.", "known_errors": ["Against 9 binding energies of H, O and small molecules on Ru, Rh and Ir, derived from measurements, the mean absolute error was 0.33 eV (29% of the mean size) in rev-vdW-DF2, 0.49 (43%) in r²SCAN+rVV10, 0.33 (29%) in optB88-vdW and 0.29 (25%) in RPBE. In rev-vdW-DF2, all of them were too strong. RPBE's error is mostly that of NH₃ and two alkanes, which it binds too weakly or not at all. In rev-vdW-DF2, 7 differences between them of over 0.2 eV (0.61 on average) were 25% off, and 100% had the right sign. So rev-vdW-DF2 missed our pass mark (0.2 eV and 25%, with differences under 50% off and 85% right in sign). Trends between faces are barely tested. No measured case had a halogen, a precursor or a large ligand, or was on Mo or a compound.", "In all 26 whole reactions that were checked against tabulated enthalpies (of metal halides, carbonyls and RuO₄), all four methods put the way from the gaseous precursor to the film too far uphill, by a mean 1.6 to 1.9 eV a molecule (47% to 57% of the mean size). Their spread doesn't show this error, and how it's shared among the steps is unknown.", "A random 75 early fragments were searched again, about three times as hard and from another seed. In rev-vdW-DF2 that found a state over 0.1 eV lower (3% of a mean formation energy) in 6 of them, by at most 0.8 eV. The larger ones among them had had about 50 to 65 starts on PET-MAD, where later ones have 112."], "first_starts_that_became_something_else_on_PET-MAD": {"Ti(CH3NCH2)(N(CH3)2)Cl* + Cl*": 17, "Ti(N(CH3)2)Cl2* + CH3NCH2*": 1, "Ti(CH3NCH2)Cl2* + N(CH3)2*": 1}, "formation_energy_eV": {"reaction": "Ti(solid) + 4 CH4(g) + 2 NH3(g) + 2 HCl(g) → Ti(CH3NCH2)(N(CH3)2)Cl2* + 6.5 H2(g)", "rev-vdW-DF2": -1.49, "r²SCAN+rVV10": -1.28, "optB88-vdW": -1.86, "RPBE": 1.47, "range": "3.33 eV, 218% of their mean size (0.58 eV without RPBE)", "signs": "differ, but only by RPBE's"}, "in_rev-vdW-DF2": {"bonded": "Ti to 4 Al and 1 Ti; C to 1 Al; N to 1 Al (×2); Cl to 1 Al (×2)", "bonds_to_the_slab_Å": {"Ti1–Ti(s)": [2.82], "Ti1–Al(s)": [2.85, 2.98, 2.98, 3.03], "C2–Al(s)": [2.08], "N5–Al(s)": [1.97], "N14–Al(s)": [1.97], "Cl19–Al(s)": [2.46], "Cl20–Al(s)": [2.41]}, "own_bonds_Å": {"Ti1–N5": 2.21, "C2–N5": 1.5, "N5–C6": 1.48, "Ti1–N14": 2.3, "C10–N14": 1.49, "N14–C15": 1.48, "Ti1–Cl19": 2.38, "Ti1–Cl20": 2.4}, "bader_charge_e": -2.26, "bader_charges_e": {"Ti1": 1.33, "C2": -0.36, "N5": -1.33, "C6": 0.3, "C10": 0.3, "N14": -1.34, "C15": 0.29, "Cl19": -0.73, "Cl20": -0.74}, "work_function_eV": {"clean": 4.3, "with_it": 4.0}, "d_band_centre_of_the_bonded_atoms_when_clean_eV": 1.23, "largest_move_of_a_slab_atom_Å": 0.22, "poses_and_their_eV_above_it_on_the_structures_mesh": [["Ti to 4 Al and 1 Ti; C to 1 Al; N to 1 Al (×2); Cl to 1 Al (×2)", 0.0], ["Ti to 4 Al and 1 Ti; C to 1 Al; N to 1 Al (×2); Cl to 1 Al (×2)", 0.08], ["Ti to 4 Al and 1 Ti; C to 1 Al; N to 1 Al; Cl to 1 Al (×2)", 0.21], ["Ti to 4 Al and 1 Ti; C to 1 Al; N to 1 Al (×2); Cl to 1 Al", 0.23], ["Ti to 5 Al; C to 1 Al and 1 Ti; H to 1 Ti; N to 1 Al (×2); Cl to 1 Al (×2)", 0.33]], "structure_Å": "Ti1 0.00 0.00 1.58; C2 -2.95 1.38 1.87; H3 -3.43 1.88 2.73; H4 -3.19 0.31 1.94; N5 -1.47 1.62 1.93; C6 -1.23 2.72 2.90; H7 -0.23 3.14 2.80; H8 -1.96 3.53 2.72; H9 -1.37 2.36 3.94; C10 1.06 -2.86 2.90; H11 0.78 -2.57 3.93; H12 1.89 -3.59 2.96; H13 0.21 -3.37 2.44; N14 1.48 -1.68 2.11; C15 2.78 -1.26 2.68; H16 2.65 -0.88 3.71; H17 3.25 -0.47 2.08; H18 3.48 -2.12 2.72; Cl19 -1.63 -1.55 2.35; Cl20 1.63 1.56 2.38; Ti(s) 0.16 -0.07 -1.24; Al(s) -1.24 -2.21 0.02; Al(s) 1.60 2.05 0.02; Al(s) 1.55 -2.14 0.19; Al(s) -1.16 2.11 0.05; Al(s) -3.90 2.03 0.14"}, "run_times": ["a search for a fragment's poses with the learned potential PET-MAD (104 atoms): 678 s on 16 vCPUs (AMD EPYC).", "relaxations with a learned potential, and not DFT (104 atoms): 21 s on one shared H100.", "rev-vdW-DF2 relaxation of a slab, 6 runs (84 to 104 atoms): 22 to 694 s each on 16 vCPUs (AMD EPYC, Intel Xeon).", "rev-vdW-DF2 single point on a slab, with a search for lower electronic states, 3 runs (84 to 104 atoms): 15 to 245 s each on 16 vCPUs (AMD EPYC).", "r²SCAN+rVV10 single point on a slab, with a search for lower electronic states, 2 runs (84 to 104 atoms): 85 to 112 s each on 16 vCPUs (AMD EPYC).", "optB88-vdW single point on a slab, with a search for lower electronic states, 2 runs (84 to 104 atoms): 29 to 113 s each on 16 vCPUs (AMD EPYC, Intel Xeon).", "RPBE single point on a slab, with a search for lower electronic states, 2 runs (84 to 104 atoms): 21 to 135 s each on 16 vCPUs (AMD EPYC, Intel Xeon).", "rev-vdW-DF2 force constants of an adsorbate by finite differences in the DFT code, 4 runs (104 atoms): 431 to 590 s each on 16 vCPUs (AMD EPYC, Intel Xeon)."]}